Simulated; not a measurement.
{"film": "amorphous In–Ga–Zn oxide (In:Ga:Zn = 3:1:2)", "defect": "one H in an oxygen vacancy", "method": "Plane-wave PAW DFT in VASP 6.6.1, with the potentials In_d, Ga_d_GW, Zn, O and H, at 450 eV, in a periodic amorphous cell of about 72 metal atoms, made self-consistent at the one k-point (¼, ¼, ¼). Each run begins with a rough one in PBEsol, which in a charged cell gives a BRMIX warning, as it starts from neutral atoms. Every run is a single point at a structure that r²SCAN relaxed in our DFT code, in a cell that a learned potential had quenched. A defect's structure is a minimum from a search about one site. It needn't be the lowest there, nor its charge the stable one. The cell has one defect for about 100 O, and a uniform background cancels any charge. Its O are matched to the perfect film's by the least movement, which also names any vacant site, and a distance from the defect is from the nearest of that site and its H. r²SCAN and LAK are meta-GGAs, and HSE06 is a screened hybrid. A shift is a core electron's binding energy, as XPS sees it, less its element's mean in the perfect cell. An initial-state shift has no hole, and is that of the depth of r²SCAN's 1s level, for the metals too. A shift with the hole comes from the cost in total energy of taking an electron from one atom's O 1s, In 3d, Ga 2p or Zn 2p shell and out of the cell, while the valence electrons relax, without spin, and the atoms and the other core electrons are held. That cost less the 1s level's depth is set against its mean over eight O, or two atoms of that metal, drawn at random from the perfect cell, and the difference is added to the initial-state shift. A defect's cell is aligned with the perfect one on the levels of the half of the atoms that lie furthest from the defect. The atoms described are any hydroxyl's O, the nearest metal to any H on metal and, where electrons are trapped, the nearby metal or pair of metals whose spheres gain most s electrons in r²SCAN. Beside an H, those must also match the metals that hold the electrons in our DFT code. If that leaves no O or no metal, the most changed one is added, which is that within 4 Å whose 1s level the defect moves most, up or down. In, Ga and Zn count as bonded to O within 2.65, 2.35 and 2.5 Å, and to H within 2.45, 2.2 and 2.25, and H to O within 1.3.", "film's_making": "The film is modelled by 7 cubic, periodic and stoichiometric cells of 168 atoms, with no surface and no hydrogen of their own. A learned potential cooled each from a melt, at 10 K/ps from 1,900 to 700 K, at no pressure. 1 more of this film's cells was dropped for beginning to crystallise. r²SCAN relaxed the cells to zero pressure, though a cube keeps a shear stress of about 1 GPa, and aged them: it put a vacancy (neutral, and +2) or a proton at each O, or a hydride beside each metal atom, relaxed, undid that and relaxed again, and kept any form that was over 0.04 eV lower with no O–O or metal–metal bond. A wider search can still find lower ones. A sputtered or ALD film isn't made so, and its structure may differ.", "known_errors": "An initial-state shift can have the wrong sign beside a defect: in our first 450 or so defects, r²SCAN's hole added 0.4 to 1.0 eV at a hydroxyl, and took 0.3 to 1.0 eV from a metal with trapped electrons, 0.2 ± 0.1 from a hydride's metal and 0.1 ± 0.2 from an O beside a vacancy. Beside a charged defect that was alone, with no free carriers, the shifts would be roughly 0.2 eV higher for each positive charge and lower for each negative one, which can be 100% of them, and that isn't added. The few drawn atoms leave the zero of the shifts with a hole unsure by about 0.04 eV, or 8% of a shift of 0.5 eV. In five defects' cells, a cutoff of 600 eV or four k-points moved r²SCAN's shifts by at most 0.01 eV, or 2% of their mean size. Between gases, such shifts were within about 5% of those of PySCF with all electrons, though each metal had only two or three gases. No larger cell was tried, and no second code has repeated a film.", "lab_check": "Against hydroxyls' measured O 1s shifts in eight crystalline hydroxides and oxyhydroxides, r²SCAN's were 14% (0.16 eV) off on average, mostly too small, which passes our bar of 25%. LAK's and HSE06's were 12% off. In amorphous InGaZnO₄, ZnGa₂O₄ and ZnAl₂O₄, seven separations of O 1s from a metal's line, less the same in that metal's own oxide, were 92% (0.23 eV) off in r²SCAN, which misses that bar, though the sources themselves scatter by 0.1 to 0.3 eV. The shifts of metal–metal bonds in GaSe and InSe had the right sign and were 33% too small, but are too few for a test. No shift at a vacancy or a hydride was checked.", "series": "XPS shifts: single H atoms in oxygen vacancies in amorphous In–Ga–Zn oxide (In:Ga:Zn = 3:1:2)", "cell": {"name": "cell 5, site 86", "atoms_with_no_defect": "In36 Ga12 Zn24 O96", "side_Å": 13.01, "film's_density_g/cm³": 6.19}, "charge": "−1", "hydrogen_is": "H on metal", "metals_about_the_vacant_site_in_the_perfect_film": "In4", "atoms_within_4_Å_of_the_defect_or_described_below,_by_their_numbers_in_this_cell,_xyz_in_Å": "the vacant site: 0.96 -0.08 0.85; H 167: 0.00 0.00 0.00; In 2: -0.87 1.38 0.86; In 10: 1.69 -0.42 -0.84; In 32: 0.99 -1.28 2.45; In 21: 2.85 0.89 1.61; O 122: -0.71 0.18 2.81; O 151: 0.91 2.28 1.94; O 110: -1.37 2.01 -1.11; O 94: 2.79 1.43 -0.48; O 166: 1.03 -2.30 -1.45; O 138: 1.15 0.16 -2.71; O 105: 0.12 -2.94 1.45; O 153: -2.94 0.33 1.18; In 11: -2.28 0.65 -2.42; O 114: -1.61 -1.29 -2.69; Ga 38: 1.10 -3.46 -0.04; O 119: 3.00 0.59 3.69; O 97: 2.86 -3.24 0.63; O 107: 3.66 -1.13 -1.44; O 83: 4.68 -0.28 0.93; In 29: 0.35 1.73 4.07; Ga 46: -2.53 -0.37 2.83; In 12: 0.39 -1.67 -3.43; O 98: -3.16 -2.34 -0.07; O 147: -2.11 2.96 1.53", "about_this_form": ["Its H is bonded as at charge +1, and metals nearby trap the two further electrons. Except in Ga-rich films with no In, such forms nearly always lie over their site's form at +1 in HSE06, even with the Fermi level at the conduction edge."], "atoms": [{"line": "O 1s of atom 119", "is": "the most changed O within 4 Å", "neighbours_(and_how_many_O_each_metal_has)": "Ga at 1.86 Å (4 O), In at 2.11 Å (5 O), In at 2.22 Å (5 O)", "from_the_defect_Å": 3.56, "in_the_perfect_film": "Ga at 1.90 Å (4 O), In at 2.13 Å (6 O), In at 2.22 Å (5 O)", "moved_from_there_Å": 0.93, "initial-state_shift_in_r²SCAN_eV": -0.1, "of_which_the_change_from_the_perfect_film_eV": -0.56, "shift_with_the_hole_eV": {"r²SCAN": -0.37, "LAK": -0.37, "HSE06": -0.37}}, {"line": "In 3d of atom 2", "is": "the nearest metal to an H on metal", "neighbours": "O at 2.11, 2.13, 2.27, 2.30 and 2.34 Å; H at 1.85 Å; nearest metal Zn at 3.05 Å", "from_the_defect_Å": 1.85, "in_the_perfect_film": "O at 2.10, 2.13, 2.20, 2.24, 2.30 and 2.31 Å; nearest metal Ga at 3.06 Å", "moved_from_there_Å": 0.23, "initial-state_shift_in_r²SCAN_eV": 0.33, "of_which_the_change_from_the_perfect_film_eV": -0.01, "shift_with_the_hole_eV": {"r²SCAN": 0.12, "LAK": 0.13, "HSE06": 0.11}}, {"line": "In 3d of atom 32", "is": "a metal with a share of the trapped electrons", "neighbours": "O at 2.10, 2.13 and 2.27 Å; nearest metal In at 2.98 Å", "from_the_defect_Å": 2.0, "in_the_perfect_film": "O at 2.07, 2.09, 2.16, 2.22 and 2.23 Å; nearest metal Ga at 3.32 Å", "moved_from_there_Å": 0.23, "s_electrons_gained_in_r²SCAN": 0.18, "initial-state_shift_in_r²SCAN_eV": 0.46, "of_which_the_change_from_the_perfect_film_eV": 0.05, "shift_with_the_hole_eV": {"r²SCAN": -0.2, "LAK": -0.17, "HSE06": -0.2}}, {"line": "In 3d of atom 21", "is": "a metal with a share of the trapped electrons", "neighbours": "O at 2.11, 2.15, 2.16, 2.28 and 2.41 Å; nearest metal In at 2.98 Å", "from_the_defect_Å": 2.26, "in_the_perfect_film": "O at 2.11, 2.13, 2.14, 2.23, 2.28 and 2.35 Å; nearest metal Zn at 3.05 Å", "moved_from_there_Å": 0.33, "s_electrons_gained_in_r²SCAN": 0.06, "initial-state_shift_in_r²SCAN_eV": 0.21, "of_which_the_change_from_the_perfect_film_eV": 0.0, "shift_with_the_hole_eV": {"r²SCAN": -0.2, "LAK": -0.22, "HSE06": -0.23}}], "other_atoms_within_4_Å": {"columns": "the atom (and its neighbours), its distance from the defect in Å, its initial-state shift in r²SCAN, and the change in that from the perfect film, in eV", "rows": ["In 10 (4 O and 1 H, was 5 O) 1.87 0.14 0.35", "O 122 (In3Ga) 2.59 0.49 -0.12", "O 151 (In4) 2.60 0.43 -0.14", "O 110 (In2Zn) 2.67 -0.40 -0.51", "O 94 (In2Zn2) 2.72 0.28 -0.05", "O 166 (In2Ga) 2.91 -0.41 -0.06", "O 138 (In2Ga) 2.95 -0.58 -0.20", "O 105 (In2Ga) 3.04 -0.03 -0.11", "O 153 (In2GaZn) 3.18 0.23 0.16", "In 11 (5 O) 3.38 0.08 -0.12", "O 114 (In3) 3.39 -0.14 -0.07", "Ga 38 (4 O) 3.50 -0.20 -0.12", "O 97 (InGaZn) 3.70 -0.34 -0.19", "O 107 (In2Zn2) 3.70 0.05 -0.16", "O 83 (In3Zn) 3.74 -0.13 -0.15", "In 29 (5 O) 3.74 0.14 -0.10", "Ga 46 (4 O) 3.81 0.18 -0.08", "In 12 (6 O) 3.83 -0.42 -0.06", "O 98 (In3) 3.93 -0.39 -0.04", "O 147 (InGaZn2) 3.94 -0.11 0.06"]}, "initial-state_shifts_in_r²SCAN_of_the_cell's_95_O": {"mean_change_from_the_perfect_film_of_the_15_within_4_Å_eV": -0.14, "greatest_eV": {"here": 0.79, "at_the_same_sites_in_the_perfect_film": 0.76}, "number_over_+0.8_eV": {"here": 0, "at_the_same_sites_in_the_perfect_film": 0}}, "rough_addition_to_the_shifts_beside_the_defect_if_it_were_alone,_with_no_background_or_free_carriers,_as_a_point_charge_in_the_film's_calculated_static_permittivity_eV": -0.19, "mean_seconds_for_one_hole_on_16_vCPUs,_with_the_last_two_starting_from_r²SCAN's_orbitals": {"the start in PBEsol": 243, "r²SCAN": 477, "LAK": 624, "HSE06": 2760}, "run_times": ["r²SCAN ground state, with core levels and field gradients, in VASP, 2 runs (168 atoms): 627 to 709 s each on 16 vCPUs (AMD EPYC, Intel Xeon).", "single points with a core hole in r²SCAN, then LAK, then HSE06, in VASP, 4 runs (168 atoms): 3,457 to 4,723 s each on 16 vCPUs (AMD EPYC, Intel Xeon).", "LAK ground state, with core levels and field gradients, in VASP (168 atoms): 728 s on 16 vCPUs (AMD EPYC).", "HSE06 ground state, with core levels and field gradients, in VASP (168 atoms): 4,543 s on 16 vCPUs (AMD EPYC)."]}